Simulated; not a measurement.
{"formula": "CdGa2TeO6", "space_group": "C2/c", "property": "electric field gradients and quadrupole couplings", "method": {"name": "r²SCAN", "program": "dft", "known_error": "In our tests on 74 crystals, 83 quadrupole couplings of various elements lay typically 10% from the measured ones, and within 25% four times in five, though small ones can be far off."}, "notes": ["The gradients are for atoms at rest. Vzz is the tensor's principal value of largest size. A coupling is the size of eQVzz/h, for the isotope's tabulated quadrupole moment Q (Stone, IAEA, INDC(NDS)-0833, 2021). A site's number counts its element's sites in the structure's order.", "Spin–orbit coupling is left out, which can move the gradients at and beside Te. In our tests it moved some heavy elements' by next to nothing, and Bi's in Bi₂Se₃ by over half.", "The remaining notes are on the crystal's structure and ground state.", "The gap in r²SCAN is typically 20 to 30% too narrow, by our tests."], "caution": "Some of these results are doubtful; see the notes after them.", "values": {"sites": {"Cd": {"Vzz_1e21_V_per_m2": 7.78, "asymmetry": 0.38}, "Ga": {"Vzz_1e21_V_per_m2": 5.77, "asymmetry": 0.87, "Vzz_axis": "at 67° to its shortest bond (to O)", "isotope": "69Ga", "quadrupole_coupling_size_MHz": 23.9, "highest_NQR_line_MHz": 13.3}, "Te": {"Vzz_1e21_V_per_m2": -35.3, "asymmetry": 0.53}, "O1": {"Vzz_1e21_V_per_m2": 9.36, "asymmetry": 0.6, "isotope": "17O", "quadrupole_coupling_size_MHz": 5.79, "highest_NQR_line_MHz": 1.64}, "O2": {"Vzz_1e21_V_per_m2": -7.26, "asymmetry": 0.75, "isotope": "17O", "quadrupole_coupling_size_MHz": 4.5, "highest_NQR_line_MHz": 1.24}, "O3": {"Vzz_1e21_V_per_m2": 8.51, "asymmetry": 0.81, "isotope": "17O", "quadrupole_coupling_size_MHz": 5.27, "highest_NQR_line_MHz": 1.44}}}, "structure": {"cell": {"a": 10.361, "b": 9.08, "c": 5.76, "beta": 104.47}, "sites": [["Cd", "4e", 0, 0.0937, 0.25], ["Ga", "8f", 0.2068, 0.4074, 0.2499], ["Te", "4e", 0, 0.7175, 0.25], ["O", "8f", 0.1046, 0.122, 0.6578], ["O", "8f", 0.1192, 0.2461, 0.0906], ["O", "8f", 0.1687, 0.4382, 0.5387]], "relaxed_in": "r²SCAN", "starting_structure": "a calculated one from the Alexandria database"}, "ground_state": {"method": "r²SCAN", "program": "dft", "energy_above_hull_meV_per_atom": 60, "magnetic_order": "none"}, "notes_on_the_results": {"notes": ["By Löwdin's projections, Ga's p orbital along the axis of Vzz holds 0.44 electrons, and the two across it 0.43 each on average. These counts move charge from anions to cations, so they compare only between sites with like neighbours, and to about 0.03 electron. In our tests an imbalance of under 0.2 electron followed the gradient poorly.", "Where the asymmetry is near 1, Vzz's sign and axis say little."]}, "run_times": {"this_property": ["r²SCAN single point with electric field gradients (20 atoms, 144 k-points): 15 s on 16 vCPUs (Intel Xeon).", "r²SCAN single point (20 atoms, 144 k-points): 19 s on 16 vCPUs (Intel Xeon).", "Together these used 9.1 vCPU-minutes."]}}